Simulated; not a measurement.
{"formula": "Sc2Pd4GaSn", "space_group": "R-3m", "property": "electric field gradients and quadrupole couplings", "method": {"name": "r²SCAN", "program": "our DFT code", "known_error": "In our tests on 74 crystals, 83 quadrupole couplings of various elements lay typically 10% from the measured ones, and within 25% four times in five, though small ones can be far off."}, "notes": ["The gradients are for atoms at rest. Vzz is the tensor's principal value of largest size. A coupling is the size of eQVzz/h, for the isotope's tabulated quadrupole moment Q (Stone, IAEA, INDC(NDS)-0833, 2021). A site's number counts its element's sites in the structure's order.", "Spin–orbit coupling is left out, which can move the gradients at and beside Sn. In our tests it moved some heavy elements' by next to nothing, and Bi's in Bi₂Se₃ by over half."], "caution": "Some of these results are doubtful; see the notes after them.", "values": {"sites": {"Sc": {"Vzz_1e21_V_per_m2": 0.57, "asymmetry": 0.0, "isotope": "45Sc", "quadrupole_coupling_size_MHz": 3.02, "highest_NQR_line_MHz": 0.647}, "Pd1": {"Vzz_1e21_V_per_m2": -0.78, "asymmetry": 0.0, "isotope": "105Pd", "quadrupole_coupling_size_MHz": 12.4, "highest_NQR_line_MHz": 3.73}, "Pd2": {"Vzz_1e21_V_per_m2": 0.69, "asymmetry": 0.0, "isotope": "105Pd", "quadrupole_coupling_size_MHz": 11.0, "highest_NQR_line_MHz": 3.29}, "Ga": {"Vzz_1e21_V_per_m2": -1.44, "asymmetry": 0.0, "Vzz_axis": "along c (towards a neighbouring Pd)", "isotope": "69Ga", "quadrupole_coupling_size_MHz": 5.95, "highest_NQR_line_MHz": 2.98}, "Sn": {"Vzz_1e21_V_per_m2": -0.27, "asymmetry": 0.0}}}, "structure": {"cell": {"a": 4.553, "c": 22.33}, "sites": [["Sc", "6c", 0, 0, 0.2514], ["Pd", "6c", 0, 0, 0.1193], ["Pd", "6c", 0, 0, 0.3722], ["Ga", "3a", 0, 0, 0], ["Sn", "3b", 0, 0, 0.5]], "relaxed_in": "r²SCAN", "starting_structure": "a calculated one from the Alexandria database"}, "ground_state": {"method": "r²SCAN", "program": "our DFT code", "energy_above_hull_meV_per_atom": 2, "magnetic_order": "none"}, "notes_on_the_results": {"notes": ["By Löwdin's projections, Ga's p orbital along the axis of Vzz holds 0.88 electrons, and the two across it 0.87 each on average. These counts move charge from anions to cations, so they compare only between sites with like neighbours, and to about 0.03 electron. In our tests an imbalance of under 0.2 electron followed the gradient poorly.", "The gradient at Pd1 and Pd2 is what is left of large parts that cancel. In our repeats of gradients over 0.3 × 10²¹ V/m² that passed our other checks, our DFT code's and VASP's sizes differed by over a quarter at 3 of 36 sites of Pd and 12 of 55 of Pt.", "At Sc, Pd1, Pd2 and Sn, a coarser mesh of k-points may change the gradient by up to a quarter, or by 0.04 × 10²¹ V/m² where it is small."]}, "run_times": {"this_property": ["Our DFT code, r²SCAN single point with electric field gradients (8 atoms, 2,916 k-points): 13 s on 16 vCPUs (AMD EPYC).", "Our DFT code, r²SCAN single point with electric field gradients (8 atoms, 1,372 k-points): 22 s on 4 vCPUs (AMD EPYC).", "Our DFT code, r²SCAN single point (8 atoms, 864 k-points): 24 s on 4 vCPUs (AMD EPYC).", "Together these used 6.5 vCPU-minutes."]}}